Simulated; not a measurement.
{"formula": "In3AlAs4", "space_group": "P-43m", "property": "a dopant's or impurity's charge states, levels and formation energy", "of": {"defect": "interstitial O"}, "series": ["Guests between the atoms in In3AlAs4 (P-43m)", "O between the atoms in different crystals"], "results": {"r²SCAN+rVV10": {"method": {"name": "r²SCAN+rVV10 supercell at one k-point, searched from several starting structures in PBEsol, corrected for its size, and set against HSE06's band edges, with the energies of the states that are stable or nearly so from a larger supercell of 96 atoms at four k-points", "program": "VASP 6.6.1 for the supercells and the alignment of the band edges, and our DFT code for the host's permittivities, gap in HSE06 and competing phases, with our own scripts for the search, the relaxations and the size correction", "known_error": "As it's run here, against 10 measured levels of interstitials (all in Si or Ge), this method was 0.08 eV off on average, or 7% of the gap (18% at worst), where guessing mid-gap is 27% off. Any that it didn't find in the gap (2) count as at its edge. That passed our mark. The tests of the method as it's run here weren't blind: the calculation, and our rules for which values count, were refined after results on those cases had been seen, though nothing was fitted to them. Formation energies were checked only for 8 interstitial 3d metals in Si, and were 0.43 eV (16%) from measured ones on average, and mostly too low.", "formation_energies": "They are VASP's, all raised by 0.09 eV, which is our DFT code's difference from it on single points at a charge of 0, each with its own elements. That is because VASP's PAW files here are lighter."}, "values": {"host_band_gap_in_HSE06_eV": 1.04, "stable_charges": [0], "transition_levels": [], "formation_energy_with_fermi_level_at_valence_band_top_eV": {"+1": 3.42, "0": 2.92, "-2": 5.29}, "formation_energy_with_fermi_level_in_mid_gap_eV": 2.92, "growth_for_these_energies": {"favours_the_defect": "most", "chemical_potentials_from_elements_at_0_K_eV": {"O": -4.8}, "in_equilibrium_with": ["the phases into which the crystal would decompose, in its place", "elemental As", "solid AlAs from the Materials Project", "solid Al₂O₃ from the Materials Project"]}}, "bader_charges": {"method": "Bader's partition of r²SCAN+rVV10's density in our DFT code, on VASP's structures and spins, in units of e. They are usually much smaller than formal charges.", "by_the_cell's_charge": {"0": {"guest": -1.45, "nearest_neighbours": [{"element": "Al", "count": 1, "mean_charge": 2.25, "in_the_perfect_crystal": 2.08}, {"element": "As", "count": 1, "mean_charge": 0.07, "in_the_perfect_crystal": -1.15}]}}}, "second_code": {"method": "Our DFT code repeated the stable states in r²SCAN+rVV10 as single points on VASP's structures and spins, with its own PAW files and its own energies of the elements. It then searched each for a lower electronic state, with the spin free and the atoms held. The structures, the band edges, any change in a larger supercell and any hydrogen-like estimate are taken from the first calculation, so those aren't checked.", "formation_energy_from_the_elements_in_mid_gap": {"VASP_eV": -1.97, "dft_eV": -1.88, "difference_as_percent": 4.4}, "search_by_charge": {"0": "It found no state more than 0.05 eV lower."}}}, "HSE06": {"method": {"name": "HSE06 supercell at one k-point, with the atoms relaxed from where r²SCAN+rVV10 left them after a search in PBEsol, and corrected for its size, with r²SCAN+rVV10's changes of energy in a larger supercell of 96 atoms at four k-points", "program": "Our DFT code, after the semilocal runs in VASP 6.6.1, with our own scripts for the search, the relaxations and the size correction", "known_error": "As it's run here, against 9 measured levels of interstitials (all in Si or Ge), this method was 0.13 eV off on average, or 12% of the gap (28% at worst), where guessing mid-gap is 26% off. Any that it didn't find in the gap (2) count as at its edge. That missed our pass mark, since it lacked over a fifth of the levels. It gave no value for 1 more. The tests of the method as it's run here weren't blind: the calculation, and our rules for which values count, were refined after results on those cases had been seen, though nothing was fitted to them."}, "values": {"host_band_gap_eV": 1.04, "stable_charges": [0], "transition_levels": []}}, "DD-RSH-CAM": {"method": {"name": "DD-RSH-CAM supercell at one k-point, with the atoms relaxed from where r²SCAN+rVV10 left them after a search in PBEsol, and corrected for its size, with r²SCAN+rVV10's changes of energy in a larger supercell of 96 atoms at four k-points", "program": "Our DFT code, after the semilocal runs in VASP 6.6.1, with our own scripts for the search, the relaxations and the size correction", "known_error": "As it's run here, against 9 measured levels of interstitials (all in Si or Ge), this method was 0.23 eV off on average, or 20% of the gap (54% at worst), and mostly too high, where guessing mid-gap is 26% off. Any that it didn't find in the gap (2) count as at its edge. That missed our pass mark, since it lacked over a fifth of the levels. It gave no value for 1 more. The tests of the method as it's run here weren't blind: the calculation, and our rules for which values count, were refined after results on those cases had been seen, though nothing was fitted to them."}, "values": {"host_band_gap_eV": 1.15, "stable_charges": [0], "transition_levels": []}}}, "agreement": "The functionals r²SCAN+rVV10, HSE06 and DD-RSH-CAM agree that this defect stays neutral, with no donor or acceptor level. These results aren't independent: the hybrids start from r²SCAN+rVV10's structures and spins, or from each other's, and try no other charge, and r²SCAN+rVV10 takes HSE06's band edges.", "formation_energy_from_the_elements_in_mid_gap": {"about": "The guest comes from its element at 0 K, and any atom that it replaces returns to its own, so no compound limits their chemical potentials. The Fermi level is in the middle of HSE06's gap, and each method has its own lowest charge there. The elements have r²SCAN's structures and magnetic orders in each method, but for weak moments and moves worth under 0.05 eV, and any change that r²SCAN found in a larger supercell is added in each. Unless it's noted otherwise, the r²SCAN and rev-vdW-DF2 values are VASP's, shifted by our DFT code's difference from it on single points in r²SCAN. The HSE06 value comes from the same code and supercells as its levels, with no dispersion forces. The rev-vdW-DF2 value comes from single points in VASP on r²SCAN's structures and spins, at each charge within 0.5 eV of the lowest in r²SCAN. HSE06's and rev-vdW-DF2's formation energies haven't been checked against measurements.", "r²SCAN+rVV10": {"program": "VASP, shifted towards our DFT code", "charge": 0, "energy_eV": -1.88}, "HSE06": {"program": "our DFT code", "charge": 0, "energy_eV": -1.65, "by_charge_with_fermi_level_at_valence_band_top_eV": {"0": -1.65}}, "rev-vdW-DF2": {"program": "VASP, shifted towards our DFT code", "charge": 0, "energy_eV": -1.78}, "agreement": {"on_the_sign": "they agree", "spread_eV": 0.23, "spread_as_percent_of_the_mean_size": 13}}, "explaining_quantities": {"about": "These are for the first supercell, and the charges that came out stable, except those whose energy is only an estimate. Each functional relaxes from the last one's structure, and stops once it's predicted to gain under 8 meV more (16 in r²SCAN, after its first step), so distances may be a few hundredths of an Å off its own minimum, or still the last one's. One k-point can split bonds that should be equal, by as much as 6% for a soft centre in a narrow gap, and so a splitting of that size doesn't show a real distortion. A guest's move off its site may be false too. Orbitals are Kohn–Sham ones at the supercell's one k-point, which misses the band edges, and count from that functional's own valence-band top with no correction for the cell's charge, so they aren't transition levels. The nearest atoms needn't all be bonded.", "host_band_edges_on_r²SCAN+rVV10's_structure_with_the_mean_potentials_aligned": {"r²SCAN+rVV10": {"valence_band_top_eV": 0.0, "conduction_band_bottom_eV": 0.74}, "HSE06": {"valence_band_top_eV": -0.17, "conduction_band_bottom_eV": 0.87}}, "host_static_permittivity_in_r²SCAN_principal_values": [13.6, 13.6, 13.6], "r²SCAN+rVV10": {"moments_and_shares": "within VASP's atomic spheres", "by_charge": {"0": {"no_atom_moved_in_this_functional": true, "nearest_atoms_Å": {"Al": [1.72], "As": [1.79, 3.07], "In": [3.23]}, "largest_move_of_a_host_atom_Å": 0.65, "the_cell's_moment_μB": 0, "highest_filled_orbital": {"eV": -0.45, "percent_on_the_guest": 9}, "lowest_empty_orbital": {"eV": 2.02, "percent_on_the_guest": 0}}}}, "HSE06": {"moments_and_shares": "Hirshfeld's and Voronoi's, in our DFT code", "by_charge": {"0": {"nearest_atoms_Å": {"Al": [1.7], "As": [1.76, 3.06], "In": [3.24]}, "largest_move_of_a_host_atom_Å": 0.61, "the_cell's_moment_μB": 0, "highest_filled_orbital": {"eV": -0.51, "percent_on_the_guest": 4}, "lowest_empty_orbital": {"eV": 2.39, "percent_on_the_guest": 0}}}}, "DD-RSH-CAM": {"moments_and_shares": "Hirshfeld's and Voronoi's, in our DFT code", "by_charge": {"0": {"nearest_atoms_Å": {"Al": [1.69], "As": [1.73, 3.05], "In": [3.24]}, "largest_move_of_a_host_atom_Å": 0.58, "the_cell's_moment_μB": 0, "highest_filled_orbital": {"eV": -0.51, "percent_on_the_guest": 3}, "lowest_empty_orbital": {"eV": 2.43, "percent_on_the_guest": 0}}}}}, "structure": {"host": {"relaxed_in": "r²SCAN+rVV10", "relaxed_by": "our DFT code", "cell": {"a": 5.973}, "sites": [["In", "3c", 0, 0.5, 0.5], ["Al", "1a", 0, 0, 0], ["As", "4e", 0.2392, 0.2392, 0.2392]], "starting_structure": "an ordered model of a disordered alloy, made by putting other elements into a structure from the Materials Project or the Crystallography Open Database and relaxing it with the learned potential PET-OMat"}, "defect_in_r²SCAN+rVV10": {"supercell_vectors_Å": [[-5.973, -5.973, 5.973], [-5.973, 5.973, 5.973], [-5.973, 0.0, -11.945]], "the_16_nearest_atoms_from_the_guest_by_charge_Å": {"0": [["Al", -0.75, -1.32, -0.79], ["As", 1.22, 0.57, 1.18], ["As", -2.14, 0.12, -2.2], ["In", -0.57, 1.88, 2.56], ["In", 2.6, 1.87, -0.62], ["As", -2.02, -2.74, 0.8], ["As", 0.84, -2.73, -2.06], ["In", 2.48, -1.35, 2.44], ["As", -1.98, 3.26, 0.83], ["As", 0.87, 3.25, -2.03], ["In", -3.51, 1.69, -0.63], ["In", -0.57, 1.68, -3.57], ["As", -2.02, 0.16, 3.88], ["As", 3.97, 0.15, -2.05], ["In", -3.58, -1.3, 2.34], ["In", 2.4, -1.29, -3.61]]}}}, "notes": {"on all the methods": ["Charges from +2 to −2 were calculated, in a supercell of 48 atoms whose images lie 10.3 Å apart. There, at one mean-value k-point, away from Γ, VASP relaxed 66 defect structures with PBEsol, and then, with r²SCAN+rVV10, the best at each charge that the defect held. A relaxation stops, often at its first step in the second functional, once it is predicted to gain under 4 meV more in the first or 8 meV in the second (16 after its first step), and that gain is counted. One that runs out of steps may have up to 50 meV left. The size correction (after Kumagai and Oba) uses a static permittivity of 13.6. Of the structures in PBEsol, 36 began from random places, at charges of +1, 0 and −2, and two of these came to no usable end. Where PBEsol left other forms near the best there, the lowest few were relaxed in r²SCAN+rVV10 too. Last, two in PBEsol began from the best structure of a nearby charge. That stage found no clearly lower state that is counted. Since the first supercell's size can decide between close structures, two more of them, at a charge of 0, were relaxed in r²SCAN+rVV10 in a larger one too. No clearly lower state came of that.", "Only its likeliest places and some random ones were calculated, so a lower one may have been missed.", "A guest that takes a host atom's site, and leaves that atom between the others, can count as this defect too, but the search often misses such forms. The values aren't compared with those of the two as separate defects, which may cost less.", "Only the nearest neighbours are listed, so longer bonds may be left out.", "Every value leaves out spin–orbit coupling, which in r²SCAN+rVV10 narrows the host's gap by 0.10 eV (14%).", "The host was relaxed with its symmetry kept. On a coarser k-mesh that both codes took, VASP's gap with the supercell's PAW files differs from our DFT code's in HSE06 by −0.013 eV (−1.3%), and in DD-RSH-CAM by −0.074 eV (−6.4%). The conduction-band bottom is set by our DFT code's gap, so depths below it from VASP's cells would change by as much against VASP's own.", "DD-RSH-CAM's share of exact exchange comes from the electronic permittivity in r²SCAN, and wasn't made self-consistent. Fitted to the screening in the random-phase approximation on r²SCAN's bands, its inverse range is 1.17 Å⁻¹.", "The search can still miss a lower structure. In 91 settled defects of a random sample, twelve further random starting structures at each charge that they held lowered the least energy at some Fermi level by over 0.1 eV in 11, in r²SCAN's first supercell. The median of those falls was 0.4 eV (17% of the gap), and the largest 1.9 eV. Counting unstable charges too, 27 of 424 states fell by over 0.1 eV. This record's values include no such further random structures.", "To scale any error here, 0.1 eV is 9.6% of this crystal's gap in HSE06. The tests and other runs of ours that the methods' notes cite mostly used earlier builds of the programs."], "on r²SCAN+rVV10": ["Aligned by the mean electrostatic potential, HSE06's valence-band top lies 0.17 eV below r²SCAN+rVV10's, and its conduction-band bottom 0.12 eV above r²SCAN+rVV10's, whose gap is 0.74 eV with the supercell's settings. Unless it is said below, a deep level stays put while those edges move, so its depth changes by that edge's shift.", "With r²SCAN+rVV10, VASP also relaxed the states that are stable or nearly so in a larger supercell, of 96 atoms whose images lie 14.6 Å apart, and corrected them likewise. That changed their energies by −0.01 eV at 0 and +0.01 eV at −2. In that cell they and the perfect crystal were last relaxed with four k-points in place of one, which by itself changed their energies by up to 0.11 eV. The results include those changes, while the structures are the first cell's. Any other charge takes the change of the nearest one that was repeated. Counting from the valence-band top, the first cell alone gave no level in the gap.", "The defect is neutral at every Fermi level, with no level in the gap. No positive state was found to be stable in the gap (though the crossing (+1/0) lies only 0.50 eV inside the valence band). No negative state was found to be stable in the gap (though the crossing (0/−2) lies only 0.14 eV inside the conduction band).", "At a charge of 0, it has 1 Al at 1.72 Å and 1 As at 1.79 Å.", "At a charge of −2 it or the atoms near it can rearrange, but the best such structure that was found misses being stable by 0.29 eV where it comes nearest: it has 1 Al at 1.80 Å and 3 In at 2.32 Å.", "These energies put the crystal 8 meV per atom above its competing phases of other formulas, which is within the functional's error, so it is taken as level with them, which narrows the chemical potentials' range or fixes them. From its element at 0 K, whatever else that would form, it costs 4.80 eV less.", "With the Fermi level at the valence-band top, the formation energy is 4.13 eV at a charge of +2. By these runs that charge is never stable, and in a larger cell the defect may not keep it.", "O₂ is taken as no richer than at 1000 K and 1 bar, and all else is at 0 K.", "At a charge of +1, where it isn't stable, the last carriers may be the band's own, which only so small a cell holds near the defect.", "The chemical potentials rest on energies at 0 K in r²SCAN+rVV10, by our DFT code, of the elements, the host and any competing phases, each relaxed within its symmetry and searched for lower magnetic states in small cells. Those phases were picked from lists of known and predicted crystals by earlier calculations and learned potentials' estimates, so one may have been missed. Unmeasured cells that seem to be only the host with a little of the guest weren't counted."], "on HSE06": ["Our DFT code then relaxed the perfect cell and four of the defect's structures in HSE06, on the same lattice but without dispersion forces. The perfect cell's atoms hardly moved. The valence-band top and the gap of 1.04 eV are HSE06's by our DFT code for the crystal's own cell, whose atoms were relaxed likewise, but on a k-mesh and with its symmetry kept. That hardly changed the gap.", "At each structure's end our DFT code searched for a lower electronic state, with the net spin free. The atoms were held in that search, so it can miss a state that is lower only once they have moved. At a charge of +2 the state that counts is that search's, with two unpaired electrons, and lies 0.09 eV below the state with no net spin from which the search began, which is part of its gain on relaxing.", "With r²SCAN+rVV10, VASP also relaxed the states that are stable or nearly so in a larger supercell, of 96 atoms whose images lie 14.6 Å apart, and corrected them likewise. That changed their energies by −0.01 eV at 0 and +0.01 eV at −2. In that cell they and the perfect crystal were last relaxed with four k-points in place of one, which by itself changed their energies by up to 0.11 eV. HSE06 wasn't run in that cell, and its energies at those charges are given the same changes. Any other charge takes the change of the nearest one that was repeated.", "The defect is neutral at every Fermi level, with no level found in the gap. No positive state was found to be stable in the gap (though the crossing (+1/0) lies only 0.43 eV inside the valence band). No negative state was found to be stable in the gap (though the crossing (0/−2) lies only 0.33 eV inside the conduction band).", "Counting from the valence-band top, the study from r²SCAN+rVV10's energies, in the same gap, has no level in the gap.", "At a charge of 0, it has 1 Al at 1.70 Å and 1 As at 1.76 Å.", "At a charge of −2 it can rearrange, but the best such structure that was found misses being stable by 0.65 eV where it comes nearest: it has 1 Al at 1.79 Å and 3 In at 2.32 Å, and one Al atom has moved 0.7 Å towards it.", "The defect's own relaxation in HSE06 gained 0.13 eV at +2, 0.05 eV at +1, 0.03 eV at 0 and 0.01 eV at −2."], "on DD-RSH-CAM": ["Our DFT code then relaxed the perfect cell and four of the defect's structures in DD-RSH-CAM, on the same lattice but without dispersion forces. The perfect cell's atoms hardly moved. The valence-band top and the gap of 1.15 eV are DD-RSH-CAM's by our DFT code for the crystal's own cell, whose atoms were relaxed likewise, but on a k-mesh and with its symmetry kept. That hardly changed the gap. DD-RSH-CAM's share of exact exchange falls from 100% at short range to 9% at long range, which is the inverse of the crystal's electronic permittivity, and is half way between at 0.4 Å.", "At each structure's end our DFT code searched for a lower electronic state, with the net spin free. The atoms were held in that search, so it can miss a state that is lower only once they have moved. For the states that count it found none more than 0.03 eV lower.", "With r²SCAN+rVV10, VASP also relaxed the states that are stable or nearly so in a larger supercell, of 96 atoms whose images lie 14.6 Å apart, and corrected them likewise. That changed their energies by −0.01 eV at 0 and +0.01 eV at −2. In that cell they and the perfect crystal were last relaxed with four k-points in place of one, which by itself changed their energies by up to 0.11 eV. DD-RSH-CAM wasn't run in that cell, and its energies at those charges are given the same changes. Any other charge takes the change of the nearest one that was repeated.", "The defect is neutral at every Fermi level, with no level found in the gap. No positive state was found to be stable in the gap (though the crossing (+1/0) lies only 0.39 eV inside the valence band). No negative state was found to be stable in the gap (though the crossing (0/−2) lies only 0.23 eV inside the conduction band).", "Counting from the valence-band top, the study from r²SCAN+rVV10's energies, in HSE06's gap of 1.0 eV, has no level in the gap.", "At a charge of 0, it has 1 Al at 1.69 Å and 1 As at 1.73 Å.", "At a charge of −2 it can rearrange, but the best such structure that was found misses being stable by 0.46 eV where it comes nearest: it has 1 Al at 1.77 Å and 3 In at 2.30 Å, and one Al atom has moved 0.8 Å towards it.", "The defect's own relaxation in DD-RSH-CAM gained 0.07 eV at +2, 0.07 eV at +1, 0.06 eV at 0 and 0.03 eV at −2."]}, "run_times": ["HSE06 single point, with a search for lower states, in our DFT code (48 atoms): 312 s on 8 vCPUs (AMD EPYC).", "HSE06 relaxation, with a search for lower states, in our DFT code, 5 runs (48 to 49 atoms): 183 to 4,336 s each on 8 vCPUs (AMD EPYC, Intel Xeon).", "HSE06 band edges of the host in our DFT code, 2 runs (8 atoms): 13 to 16 s each on 16 vCPUs (AMD EPYC).", "HSE06 relaxation of the host's own cell in our DFT code (8 atoms): 22 s on 8 vCPUs (Intel Xeon).", "DD-RSH-CAM single point, with a search for lower states, in our DFT code (48 atoms): 661 s on 8 vCPUs (Intel Xeon).", "DD-RSH-CAM relaxation, with a search for lower states, in our DFT code, 5 runs (48 to 49 atoms): 168 to 4,408 s each on 8 vCPUs (AMD EPYC, Intel Xeon).", "DD-RSH-CAM band edges of the host in our DFT code, 2 runs (8 atoms): 19 to 22 s each on 16 vCPUs (AMD EPYC).", "DD-RSH-CAM relaxation of the host's own cell in our DFT code (8 atoms): 57 s on 8 vCPUs (Intel Xeon).", "HSE06 single point of a reference in our DFT code (2 atoms): 10 s on 8 vCPUs (AMD EPYC).", "r²SCAN+rVV10 single point, with a search for lower states, in our DFT code, 2 runs (48 to 49 atoms): 61 to 175 s each on 8 vCPUs (AMD EPYC, Intel Xeon).", "r²SCAN+rVV10 single point of a reference in our DFT code (2 atoms): 19 s on 8 vCPUs (AMD EPYC)."]}